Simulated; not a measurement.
{"formula": "MgScAlO4", "space_group": "R3m", "property": "surface energy and band edges", "of": {"face": "(0 1 -1 2)", "terminations": ["half a plane of Sc, with O at 0.78 Å beneath it as cut", "half a plane of Sc, with O at 0.64 Å beneath it as cut"]}, "method": {"name": "r²SCAN on a slab", "program": "dft"}, "notes": ["The cut leaves half of one plane on each side, and a face that ends in a whole plane can have very different values.", "The cut breaks 10.9 Sc–O (2.13 Å), 3.6 Al–O (1.87 Å) and 3.6 Mg–O (1.95 Å) bonds per nm², for the two new faces together.", "The slab's two sides differ, so its energy and stress are their means, and any pair of numbers is in the order of the terminations.", "The slab is bare and stoichiometric. A learned potential (PET-OMat) chose its cut.", "The remaining notes are on the crystal's structure and ground state.", "The gap in r²SCAN is typically 20 to 30% too narrow, by our tests."], "caution": "Some of these results are doubtful; see the notes after them.", "structure": {"cell": {"a": 3.241, "c": 24.816}, "sites": [["Mg", "3a", 0, 0, 0], ["Sc", "3a", 0, 0, 0.2125], ["Al", "3a", 0, 0, 0.4301], ["O", "3a", 0, 0, 0.0959], ["O", "3a", 0, 0, 0.355], ["O", "3a", 0, 0, 0.5046], ["O", "3a", 0, 0, 0.9203]], "relaxed_in": "r²SCAN", "starting_structure": "a calculated one from the Materials Project", "slab": {"atoms": 84, "thickness_A": 16.4, "surface_cell": {"a": 6.48, "b": 8.48, "gamma": 90.0}}}, "values": {"mean_surface_energy_J_per_m2": null, "ionisation_energy_eV": null, "electron_affinity_eV": null}, "ground_state": {"method": "r²SCAN", "program": "dft", "energy_above_hull_meV_per_atom": 54, "magnetic_order": "none"}, "notes_on_the_results": {"notes": ["As cut, the slab has an electric field inside, from a polar cut or from charge that passes between its sides, and it wasn't relaxed. Another termination of this face needn't have one. Such a field tilts a slab's levels, and makes its energy depend on its thickness. So its figures are unreliable, and none is given as a value."], "on_the_method": {"known_error": "None applies, since it gives no value."}}, "run_times": {"this_property": ["The learned potential PET-OMat, first guess at the structure, which DFT may not use (7 atoms): 7 s on 4 vCPUs (Intel Xeon).", "The learned potential PET-OMat, screening and relaxations of candidate slabs, 6 runs (at most 128 atoms): from 44 s (1 face) to 4.2 min (13 faces) on 16 vCPUs, summing to 10 min.", "r²SCAN single point, 17 runs: from 24 s (42 atoms, 21 k-points, cell with vacuum) to 3.0 min (56 atoms, 102 k-points, cell with vacuum) on 16 vCPUs (Intel Xeon), summing to 22 min.", "r²SCAN single point, 10 runs: from 10 s (7 atoms, 154 k-points) to 3.5 min (7 atoms, 3,060 k-points) on 4 vCPUs (Intel Xeon), summing to 14 min.", "r²SCAN single point, 3 runs (7 atoms): from 9 s (180 k-points) to 11 s (189 k-points) on 4 vCPUs, summing to 30 s.", "r²SCAN relaxation in a fixed cell, 2 runs (6 k-points, cell with vacuum): 32 s (77 atoms, 6 steps) and 36 s (49 atoms, 5 steps) on 16 vCPUs (Intel Xeon).", "r²SCAN single point with band energies (77 atoms, 12 k-points, bands at 29 k-points, cell with vacuum): 1.9 min on 16 vCPUs (Intel Xeon).", "r²SCAN single point with band energies (7 atoms, 100 k-points, bands at 1 k-point): 5 s on 4 vCPUs (Intel Xeon).", "HSE06 single point with band energies (7 atoms, 100 k-points, bands at 4 k-points): 17 s on 16 vCPUs (Intel Xeon).", "HSE06 single point (49 atoms, 6 k-points, cell with vacuum): 58 s on 16 vCPUs (Intel Xeon).", "Together these used 11 vCPU-hours.", "These runs were for 8 cuts of its faces together."]}}